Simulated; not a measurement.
{"material": "amorphous La₄₉Hf₂₈Zr₂₃ oxide", "family": "amorphous high-κ oxides", "design": {"base": "La", "second": "Zr", "second_percent": 23, "third": "Hf", "third_percent": 28, "fourth": null, "fourth_percent": 0, "nitrogen": 0}, "nominal_atomic_percent": {"Hf": 10.16, "La": 17.79, "O": 63.7, "Zr": 8.35}, "method": "One cell of this glass, which learned potentials quenched from the melt and DFT then relaxed. One cell's values scatter about the glass's. Springs kept the hot anions from pairing. So fast a quench leaves more disorder than a real glass has, and the composition may really crystallise or unmix. VASP then calculated the cells in r²SCAN+rVV10 at one k-point, without spin. A cell counts as relaxed if no force is over 0.15 eV/Å. A learned potential proposes how the ions follow a strain or a field, and directions in which it slides are pinned. That can leave one cell's modulus a fifth too high. The moduli are Voigt's averages, an upper bound. Neighbours are counted within 1.32 times the cation's usual distance to its three nearest anions, and their means are over the cations. The mean bond length averages each kind of bond's median. The formation energy is from the elements' crystals and molecules, whose runs had their own cutoff and k-meshes, with no correction. The electrons' responses are plain r²SCAN's. The spectrum is of independent electrons on a finer mesh, with the empty bands raised by HSE06's shift. Tauc's line is fitted where α is 30,000 to 200,000 per cm, and no gap is given where it ends well below the cells' lowest transitions. The index is at 633 nm, from ε∞ in a finite field, with that spectrum's dispersion.", "check_against_measurements": {"summary": "Against measurements on dense films and bulk glasses of oxides and oxynitrides, this method's mean error, and its root-mean-square error in a change, were: density 1% low and 5% (45 cases); Young's modulus 18% low and 21% (29 cases); index 1% high and 3% (34 cases); dielectric constant κ 3% low and 37% (76 cases); Tauc gap 13% low and 23% (31 cases, and 1 with no value). Over amorphous materials of all sorts, they were 1% high and 2% for 50 bond lengths, and 1% high and 13% for 53 coordination numbers. No formation energy or thermal conductivity was compared.", "properties": {"density": {"bar": "met", "least_change_taken_as_resolved": "12%"}, "Young's modulus": {"bar": "missed, with an error in a change of 21% (23% among films), against a bar of 11% and 64% for predicting no change", "least_change_taken_as_resolved": "26%"}, "refractive index": {"bar": "missed, with an error in a change of 4.1% among films, against a bar of 3.5% and 19% for predicting no change", "least_change_taken_as_resolved": "7%"}, "dielectric constant κ": {"bar": "missed, with an error in a change of 37% (45% among films), against a bar of 15% and 90% for predicting no change", "least_change_taken_as_resolved": "57%"}, "Tauc gap": {"bar": "missed, with an error in a change of 23%, against a bar of 9% and 39% for predicting no change", "least_change_taken_as_resolved": "26%"}, "mean bond length": {"bar": "missed, with an error in a change of 2.7% among films, against a bar of 2% and 22% for predicting no change", "least_change_taken_as_resolved": "4%"}, "mean coordination number": {"bar": "missed, with an error in a change of 13% (15% among films), against a bar of 10% and 69% for predicting no change", "least_change_taken_as_resolved": "17%"}}}, "known_limit": "In the comparison with measurements, five of nine films with much La or Zr had a calculated κ of 1.6 to 1.8 times the measured one, though two of LaLuO₃ had a third too little. So a rise in κ that comes from adding either may not be real.", "atoms_in_the_cell": {"Hf": 10, "La": 18, "O": 65, "Zr": 9}, "density_g_per_cm3": 6.708, "youngs_modulus_gpa": 98.215, "mean_coordination": 6.595, "mean_bond_length_angstrom": 2.31, "formation_energy_ev_per_atom": -3.737, "bulk_modulus_gpa": 98.964, "shear_modulus_gpa": 36.796, "failures": [], "structure_from_the_learned_potential": {"cubic_cell_side_angstrom": 11.495, "positions_angstrom": {"Hf": [[10.697, 4.737, 9.88], [9.822, 4.581, 2.183], [7.155, 7.235, 2.048], [10.203, 1.758, 0.429], [8.946, 7.277, 10.196], [5.137, 1.663, 11.393], [5.68, 9.481, 4.823], [1.555, 5.666, 3.602], [3.104, 8.251, 9.367], [0.486, 10.664, 2.769]], "La": [[7.902, 1.51, 3.134], [9.326, 8.524, 4.792], [2.035, 10.924, 11.035], [5.473, 9.92, 0.647], [0.638, 7.648, 0.274], [7.563, 4.252, 11.032], [4.722, 4.462, 2.81], [5.949, 9.515, 8.332], [1.936, 2.821, 0.695], [3.654, 0.68, 7.778], [2.101, 9.578, 5.788], [7.512, 6.591, 7.253], [3.433, 4.213, 9.252], [9.59, 3.872, 6.007], [4.22, 0.739, 3.183], [0.151, 1.997, 8.585], [0.323, 6.667, 7.169], [0.493, 2.214, 3.964]], "O": [[8.623, 5.464, 9.236], [11.188, 9.144, 6.315], [6.141, 5.396, 1.284], [7.788, 2.029, 5.69], [1.634, 0.822, 2.303], [6.202, 0.963, 1.565], [2.162, 2.666, 7.793], [6.564, 0.328, 7.905], [5.153, 7.664, 1.577], [8.639, 2.922, 1.282], [5.803, 2.651, 3.872], [4.481, 4.589, 5.351], [1.13, 11.448, 7.594], [7.706, 9.229, 1.575], [9.258, 0.255, 7.884], [11.002, 4.362, 7.912], [2.634, 7.941, 7.469], [1.635, 6.955, 5.225], [1.892, 9.445, 3.392], [3.068, 9.09, 0.752], [10.321, 9.365, 2.897], [3.883, 0.308, 0.734], [7.343, 7.02, 11.372], [1.091, 4.217, 5.172], [9.169, 0.096, 11.13], [10.09, 0.457, 2.101], [3.655, 1.771, 9.967], [3.679, 10.218, 9.237], [9.292, 10.957, 5.142], [7.32, 4.569, 6.279], [6.789, 2.146, 10.233], [2.35, 3.927, 2.779], [11.2, 5.725, 2.982], [3.193, 6.438, 10.436], [1.386, 8.842, 9.99], [9.9, 8.444, 11.49], [8.073, 8.286, 8.799], [3.646, 6.292, 3.711], [0.249, 10.061, 0.834], [0.466, 1.305, 10.962], [4.363, 3.259, 0.702], [6.889, 8.008, 3.951], [4.706, 2.758, 7.239], [9.688, 3.267, 3.796], [2.803, 5.304, 7.275], [5.34, 7.299, 6.939], [0.511, 11.365, 4.706], [3.932, 8.414, 4.809], [9.734, 2.811, 10.14], [7.265, 9.45, 6.246], [10.91, 1.871, 6.237], [1.952, 6.873, 1.976], [10.984, 6.725, 9.594], [5.123, 8.23, 10.148], [6.44, 11.404, 4.537], [9.834, 5.333, 0.196], [6.623, 10.824, 10.303], [11.299, 3.098, 1.555], [8.444, 5.933, 2.739], [5.575, 5.052, 9.936], [2.936, 1.797, 5.025], [4.484, 10.428, 6.339], [9.66, 6.502, 6.149], [4.753, 10.0, 3.003], [1.072, 4.078, 10.296]], "Zr": [[10.881, 11.246, 6.441], [9.498, 10.041, 1.096], [3.378, 8.21, 2.651], [5.144, 6.526, 11.19], [6.035, 3.175, 5.838], [2.779, 3.504, 6.084], [3.765, 6.603, 5.904], [7.695, 0.052, 6.227], [7.895, 0.618, 9.547]]}}, "structure_relaxed_by_dft": {"cubic_cell_side_angstrom": 11.502, "positions_angstrom": {"Hf": [[10.646, 4.72, 9.861], [9.826, 4.539, 2.167], [7.135, 7.187, 2.096], [10.201, 1.728, 0.411], [8.915, 7.264, 10.241], [5.206, 1.5, 11.356], [5.698, 9.484, 4.846], [1.506, 5.713, 3.618], [3.12, 8.26, 9.358], [0.52, 10.699, 2.754]], "La": [[7.917, 1.486, 3.137], [9.345, 8.567, 4.776], [2.054, 10.903, 11.027], [5.561, 9.887, 0.691], [0.668, 7.624, 0.22], [7.517, 4.285, 11.102], [4.658, 4.415, 2.827], [5.962, 9.584, 8.367], [1.948, 2.801, 0.654], [3.643, 0.698, 7.793], [2.117, 9.605, 5.774], [7.533, 6.644, 7.234], [3.397, 4.221, 9.247], [9.606, 3.888, 5.982], [4.253, 0.746, 3.104], [0.15, 2.007, 8.578], [0.292, 6.745, 7.195], [0.534, 2.243, 3.934]], "O": [[8.576, 5.477, 9.26], [11.213, 9.173, 6.317], [6.046, 5.36, 1.278], [7.799, 2.047, 5.703], [1.667, 0.84, 2.231], [6.261, 0.846, 1.571], [2.172, 2.676, 7.775], [6.64, 0.35, 7.933], [5.159, 7.63, 1.636], [8.637, 2.89, 1.267], [5.835, 2.658, 3.869], [4.507, 4.622, 5.365], [1.176, 11.469, 7.575], [7.78, 9.159, 1.627], [9.324, 0.301, 7.896], [10.962, 4.364, 7.898], [2.671, 7.951, 7.458], [1.618, 7.006, 5.245], [1.991, 9.565, 3.38], [3.102, 8.997, 0.692], [10.379, 9.383, 2.915], [3.95, 0.138, 0.685], [7.315, 7.013, 11.437], [1.123, 4.247, 5.167], [9.117, 0.053, 11.141], [10.137, 0.44, 2.076], [3.636, 1.786, 10.029], [3.685, 10.218, 9.208], [9.322, 10.986, 5.144], [7.342, 4.594, 6.321], [6.795, 2.244, 10.228], [2.265, 4.008, 2.704], [11.146, 5.724, 3.003], [3.137, 6.451, 10.453], [1.382, 8.845, 9.938], [9.922, 8.389, 0.027], [8.019, 8.32, 8.883], [3.596, 6.29, 3.711], [0.274, 10.029, 0.829], [0.446, 1.264, 10.938], [4.382, 2.943, 0.956], [6.925, 7.99, 3.997], [4.715, 2.755, 7.222], [9.727, 3.231, 3.78], [2.822, 5.318, 7.284], [5.36, 7.366, 6.907], [0.514, 11.398, 4.681], [3.953, 8.42, 4.799], [9.692, 2.748, 10.111], [7.286, 9.475, 6.28], [10.95, 1.89, 6.227], [1.84, 6.997, 2.059], [10.949, 6.706, 9.586], [5.142, 8.217, 10.127], [6.486, 11.397, 4.547], [9.812, 5.312, 0.187], [6.418, 11.137, 10.385], [11.294, 3.08, 1.513], [8.353, 5.786, 2.713], [5.485, 5.031, 10.017], [2.945, 1.878, 4.929], [4.498, 10.468, 6.332], [9.672, 6.561, 6.148], [4.801, 9.991, 3.011], [1.026, 4.064, 10.27]], "Zr": [[10.908, 11.28, 6.443], [9.548, 10.011, 1.103], [3.379, 8.224, 2.644], [5.087, 6.545, 11.227], [6.059, 3.205, 5.836], [2.801, 3.523, 6.08], [3.766, 6.636, 5.91], [7.726, 0.068, 6.231], [7.928, 0.733, 9.561]]}}, "run_times": ["melt and quench on the learned potential PET-MAD-S 1.6 (with VASP's single points, to correct its pressure), 6 runs (99 to 102 atoms): 7,723 to 15,906 s each on 4 vCPUs (AMD EPYC).", "r²SCAN+rVV10 relaxation in VASP, 6 runs (99 to 102 atoms): 396 to 2,182 s each on 16 vCPUs (AMD EPYC, Intel Xeon).", "r²SCAN response to a field in VASP, 4 runs (99 to 102 atoms): 2,109 to 5,748 s each on 16 vCPUs (AMD EPYC, Intel Xeon).", "r²SCAN+rVV10 force constants in VASP, 4 runs (99 to 102 atoms): 695 to 2,248 s each on 16 vCPUs (AMD EPYC, Intel Xeon).", "r²SCAN+rVV10 elastic constants in VASP, 6 runs (99 to 102 atoms): 1,728 to 4,019 s each on 16 vCPUs (AMD EPYC, Intel Xeon).", "HSE06 levels in VASP, 4 runs (99 to 102 atoms): 395 to 789 s each on 16 vCPUs (AMD EPYC, Intel Xeon).", "r²SCAN optical spectrum in VASP, 4 runs (99 to 102 atoms): 850 to 1,591 s each on 16 vCPUs (AMD EPYC, Intel Xeon)."]}